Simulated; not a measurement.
{"formula": "PbTaSe2", "space_group": "P-6m2", "property": "the elastic constants, and the bulk, shear and Young's moduli, in a hybrid", "method": {"name": "small strains in a hybrid, starting from the crystal as relaxed in r²SCAN0", "program": "dft", "run_in": "r²SCAN0", "in_general": "The crystal is strained slightly along each independent direction, in the hybrid that relaxed it and its own magnetic order. Each cell's atoms are relaxed on a coarse k-mesh, and r²SCAN's change of stress on a fine one corrects for that, except in a magnetic or correlated insulator, or where a strain nearly closes r²SCAN's gap. The moduli are Hill's means at 0 K. The DFT code relaxes the crystal and each strained cell's atoms, and gives the stresses. Our own scripts combine them and fit the constants.", "caveats": ["Those differ slightly, which adds to the error of any difference between the runs, and can by itself fail a check."]}, "caution": "Some of these results are doubtful; see the notes after them.", "values": {"bulk_modulus_in_GPa": 72, "shear_modulus_in_GPa": 27, "Young's_modulus_in_GPa": 72}, "structure": {"cell": {"a": 3.443, "c": 9.371}, "sites": [["Pb", "1a", 0, 0, 0], ["Ta", "1d", "1/3", "2/3", 0.5], ["Se", "2g", 0, 0, 0.3246]], "relaxed_in": "r²SCAN0", "starting_structure": "a measured one from the Crystallography Open Database"}, "notes_on_the_results": {"notes": ["The DFT code strained the relaxed crystal in r²SCAN0. Its largest moment is 0.09 μB. Its stresses are corrected for a coarse k-mesh by runs of r²SCAN. r²SCAN has next to no gap there, so a second coarse mesh checks that correction. With unscreened exchange a metal's shear constants may be further off.", "Elastic constants in GPa (atoms relaxed under strains of about 2%, x along a and y in the plane of a and b): C₁₁ = 151, C₁₂ = 42.9, C₁₃ = 22.1, C₃₃ = 171, C₄₄ = 6.8.", "A polycrystal, by Hill's mean: bulk modulus 71.9 GPa, shear modulus 26.9 GPa, Young's modulus 71.6 GPa, Poisson's ratio 0.33. The crystal is so anisotropic that the mean is only a rough guide, since Reuss's and Voigt's bounds put the shear modulus between 14.5 and 39.2 GPa.", "With 400 k-points on the coarse mesh in place of 324, the bulk and shear moduli are 69.6 and 26.3 GPa, and single strains' stiffnesses move by up to 10%.", "Held at r²SCAN0's lattice and not its own, and with its atoms relaxed, r²SCAN gives a bulk modulus of 71.6 GPa and a shear modulus of 23.5 GPa."], "on_the_method": {"caveats": ["The DFT code strained the relaxed crystal in r²SCAN0. Its largest moment is 0.09 μB. Its stresses are corrected for a coarse k-mesh by runs of r²SCAN.", "r²SCAN has next to no gap there, so a second coarse mesh checks that correction. With unscreened exchange a metal's shear constants may be further off.", "With 400 k-points on the coarse mesh in place of 324, the bulk and shear moduli are 69.6 and 26.3 GPa, and single strains' stiffnesses move by up to 10%."]}}, "run_times": {"this_calculation": ["r²SCAN relaxation in a fixed cell for the elastic constants, 10 runs (4 atoms, 3,528 k-points, spin-polarised): from 46 s (3 steps) to 8.7 min (4 steps) on 16 vCPUs, summing to 29 min.", "r²SCAN0 relaxation in a fixed cell for the elastic constants, 5 runs (4 atoms, 324 k-points, spin-polarised, 3 steps): 3.1 to 13 min each on 16 vCPUs (AMD EPYC), summing to 31 min.", "r²SCAN single point for the elastic constants, 18 runs (4 atoms, spin-polarised): from 16 s to 41 s (both of those: 400 k-points) on 4 vCPUs (AMD EPYC), summing to 7.7 min.", "r²SCAN single point for the elastic constants, 6 runs (4 atoms, 3,528 k-points, spin-polarised): 2.1 to 2.5 min each on 4 vCPUs (AMD EPYC), summing to 14 min.", "r²SCAN single point for the elastic constants, 4 runs (4 atoms, 3,528 k-points, spin-polarised): 2.7 to 3.4 min each on 16 vCPUs (Intel Xeon), summing to 13 min.", "r²SCAN0 single point for the elastic constants, 5 runs (4 atoms, 400 k-points, spin-polarised): 2.5 to 7.8 min each on 16 vCPUs, summing to 26 min.", "Together these used 28 vCPU-hours."]}}